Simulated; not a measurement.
{"formula": "Pd3Pt12Ga", "space_group": "P4/mmm", "property": "magnetic ground state among collinear orders", "method": {"name": "r²SCAN", "program": "dft", "known_error": "On metals with no moment on V to Ni or in an f shell in our tests, it told rightly whether a magnet has a net moment or is an antiferromagnet in 4 of 7, gave moments to 7 of 18 that have no magnetic order, and made weak magnets' moments several times too large. Its competing phases and elements may have used any of our builds. Put on one zero, their energies agreed within 0.13 meV per atom in nine of ten, but about one magnetic run in fifty ended in another state."}, "notes": ["The moments are spins alone, and a site's is that within a sphere whose radius is about 0.4 of its atom's shortest bond.", "A label such as Pd1 counts that element's sites, in the structure's order.", "The values with spin–orbit coupling rest on a further run, with no atom moved and the spins started along c. All the others leave it out."], "caution": "Some of these results are doubtful; see the notes after them.", "structure": {"cell": {"a": 3.926, "c": 15.678}, "sites": [["Pd", "1a", 0, 0, 0], ["Pd", "2g", 0, 0, 0.2508], ["Pt", "1c", 0.5, 0.5, 0], ["Pt", "1d", 0.5, 0.5, 0.5], ["Pt", "2h", 0.5, 0.5, 0.2519], ["Pt", "4i", 0, 0.5, 0.1251], ["Pt", "4i", 0, 0.5, 0.3784], ["Ga", "1b", 0, 0, 0.5]], "relaxed_in": "r²SCAN", "starting_structure": "a calculated one from the Alexandria database"}, "values": {"magnetic_order": "antiferromagnetic", "kind_of_order_is_decided_in_this_method": false, "net_moment_μB_per_formula_unit": 0.0, "site_moments_μB": {"Pd1": [0.27, -0.27], "Pd2": [0.14, -0.14], "Pt1": [0.19, -0.19], "Pt3": [0.08, -0.08], "Pt4": [0.18, -0.18]}, "with_spin_orbit": {"sizes_of_spin_moments_μB": {"Pd": 0.0, "Pt": 0.0}}, "without_it_on_the_same_k_points": {"sizes_of_spin_moments_μB": {"Pd": {"from": 0.15, "to": 0.3}, "Pt": {"from": 0.0, "to": 0.19}}}, "list_of_orders": [{"order": "parallel spins", "energy_meV_per_magnetic_atom": 0}, {"order": "no moments", "energy_meV_per_magnetic_atom": 0.4}, {"order": "the ground state's order (spins opposed in all of the Pd2–Pd2 pairs at 7.81 Å)", "energy_meV_per_magnetic_atom": 0.6}]}, "ground_state": {"method": "r²SCAN", "program": "dft", "energy_above_hull_meV_per_atom": 8}, "notes_on_the_results": {"notes": ["By their coarse meshes of k-points, the list's energies can be several meV off.", "The magnetic order is undecided, since the lowest states are too close to rank with confidence. One of them has a net moment of 1.5 μB per formula unit, and the values are for another. Spins are parallel out to 7.35 Å, and opposed in all of the Pd2–Pd2 pairs at 7.81 Å and in none of the Pd1–Pd1 pairs at 7.85 Å. DFT often gives a metal weak moments that the real one lacks, so this one's may not be real.", "This is the lowest state found from 62 collinear starts. The list's distances and energies, per magnetic atom, are from rougher runs with fewer k-points, on the structure relaxed from parallel spins. With the full k-points, and relaxed only where that promised a gain, this state lies 0.3 meV per magnetic atom below parallel spins. Relaxing this order promised next to no gain, so its structure is the one to which the parallel start relaxed. The atoms that count as magnetic here are all of the Pd and 5/12 of the Pt.", "The moments vanish in a run with spin–orbit coupling, so the magnetic order that is given may exist only without it."]}}